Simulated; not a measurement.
{"formula": "URhGe", "space_group": "Pnma", "property": "altermagnetism and spin splitting", "method": {"name": "r²SCAN", "program": "dft", "known_error": "Its classing of a given order agreed with a second analysis for all 137 antiferromagnets in our tests, so it is as sure as the calculated order and structure."}, "notes": ["These values belong to the calculated collinear order, which may well not be the real one, and another order would have others.", "In the calculated order, spins are opposed in half of the U–U pairs at 3.52 Å and in half at 3.81 Å. The real crystal's pattern can be another.", "The values leave out spin–orbit coupling.", "The remaining notes are on the crystal's structure and ground state.", "A partly filled 5f shell has several states in r²SCAN, and a calculation can end in one that is up to 0.1 eV per atom above the lowest, with another gap and another ranking of the magnetic orders. In our tests, r²SCAN's volumes for metals with moments on uranium ran from 4% too small to 7% too large.", "The moments on uranium are the spins alone, without the orbital moment, which opposes the spin and is usually as large or larger. The real moments on uranium, and their order, may be quite different, and in many such metals they vanish.", "DFT can miss strong correlation in the 5f bands of uranium, so the real states at the Fermi level may be quite different.", "r²SCAN can give a metal moments that are too large, or that the real one lacks, and can choose the wrong order."], "caution": "The crystal's structure or ground state is in some doubt; see the notes after the results.", "values": {"is_altermagnet": false, "largest_spin_moment_within_a_sphere_μB": 2.09, "best_other_order_less_best_altermagnet_meV_per_magnetic_atom": -62}, "measured": ["Measured: ordered moment 0.42 μB (orthorhombic Pnma, for U, quoted from earlier experiment).", "Measured: ordered moment 0.4 μB (orthorhombic TiNiSi type, for U)."], "structure": {"cell": {"a": 6.931, "b": 4.469, "c": 7.373}, "sites": [["U", "4c", 0.0136, 0.25, 0.2085], ["Rh", "4c", 0.2857, 0.25, 0.9229], ["Ge", "4c", 0.1905, 0.25, 0.5879]], "relaxed_in": "r²SCAN", "starting_structure": "a calculated one from the Materials Project"}, "ground_state": {"method": "r²SCAN", "program": "dft", "energy_above_hull_meV_per_atom": 0, "magnetic_order": "antiferromagnetic"}, "notes_on_the_results": {"notes": ["It isn't an altermagnet, since a translation takes one spin's atoms to the other's, which makes the two spins' bands the same at every k-point. Of the orders that were searched, the best altermagnet lies 62 meV per U higher. That compares the best order of each sort on the structure and k-points of the search's rougher runs, and so leaves out what each gains by relaxing.", "The remaining notes are on the crystal's structure and ground state.", "In its magnetic order, a distortion strains the crystal by up to 0.4% and shifts atoms by up to 0.02 Å, which is averaged out in the structure that is given."]}}